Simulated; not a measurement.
{"formula": "SrMnF6", "space_group": "P-31c", "property": "refractive index and optical absorption", "method": {"name": "r²SCAN+U by independent particles, moved to HSE06's gap, without excitons, local fields, phonons or spin–orbit coupling", "program": "dft", "known_error": "We have no test on magnets, and in our tests on 54 other crystals with direct gaps over 1.2 eV, it missed the refractive index measured below the gap by 3% on average."}, "notes": ["In a magnet one shift for all transitions is crude, and those within an ion's own shell, which colour many such crystals, are missing.", "The onsets share the error of HSE06's gap. In our tests on 44 magnetic insulators of 3d metals, HSE06 missed the measured gap, mostly an edge of absorption, by 0.7 eV on average, and was usually too wide.", "The remaining notes are on the crystal's structure and ground state.", "In our tests on five chlorides and bromides, the gap in r²SCAN with a U was up to 1.5 eV too narrow. We have tested no fluoride, whose gap may be several eV too narrow.", "r²SCAN+U can choose the wrong magnetic order, or give one to a crystal that really has none."], "caution": "The crystal's structure or ground state is in some doubt; see the notes after the results.", "values": {"refractive_index_at_long_wavelengths": 1.55, "electronic_permittivity": 2.42, "refractive_index_at_589_nm": 1.57, "refractive_index_at_589_nm_by_polarisation": {"across c": 1.57, "along c": 1.58}, "birefringence_at_long_wavelengths": 0.008, "birefringence_at_589_nm": 0.009, "abbe_number": 41, "onset_of_direct_absorption_at_1_per_μm_eV": 5.79, "onset_above_band_gap_eV": 0.1, "onset_of_direct_absorption_at_10_per_μm_eV": 6.43, "direct_absorption_at_589_nm_per_μm": 0, "efficiency_of_an_ideal_solar_cell_0.5_μm_thick_by_direct_absorption_percent": 0.0}, "structure": {"cell": {"a": 5.219, "c": 9.823}, "sites": [["Sr", "2c", "1/3", "2/3", 0.25], ["Mn", "2b", 0, 0, 0], ["F", "12i", 0.0308, 0.2961, 0.6072]], "relaxed_in": "r²SCAN+U (U = 1.7 eV on Mn)", "starting_structure": "a calculated one from the Alexandria database"}, "ground_state": {"method": "r²SCAN+U", "program": "dft", "energy_above_hull_meV_per_atom": 31, "magnetic_order": "antiferromagnetic", "kind_of_order_is_decided_in_this_method": false}, "notes_on_the_results": {"notes": ["Every transition is moved up by 1.64 eV, which makes the least direct gap 5.69 eV, as in HSE06. That is also its band gap.", "The transition across r²SCAN+U's least direct gap, at L, is forbidden or nearly so: its Kane energy 2|p|²/m is under 0.01 eV. The first transition at that point whose mean Kane energy is 1 eV or more lies 2.43 eV higher.", "The polarisations' onsets lie close together: their spread, from where one reaches 1 per μm to where all do, is 0.03 eV.", "Up to 13 eV, the mean ε₂, smoothed by 0.1 eV, has peaks of 3.5 at 7.1 eV, 5.4 at 8.2 eV and 3.2 at 9.9 eV.", "The remaining notes are on the crystal's structure and ground state.", "The crystal lies 31 meV per atom above another structure of this formula, one built by analogy with a form of SrCrF₆, in space group R-3m.", "The magnetic order is undecided, since the lowest states are too close to rank with confidence.", "The gap depends on the order: in r²SCAN+U and on the same k-points, another state, with a net moment of 3.0 μB per formula unit, has a gap that is 0.19 eV narrower."]}, "run_times": {"this_property": ["HSE06 single point (16 atoms, 32 k-points, spin-polarised): 22 s on 16 vCPUs (AMD EPYC).", "r²SCAN+U single point with independent-particle optics (16 atoms, 196 k-points, 137 bands, k·p interpolation between the k-points, spin-polarised): 38 s on 16 vCPUs (AMD EPYC).", "r²SCAN+U single point with independent-particle optics (16 atoms, 196 k-points, 1 k-point for the optics, 49 empty bands, spin-polarised): 25 s on 16 vCPUs (AMD EPYC).", "Together these used 23 vCPU-minutes."]}}